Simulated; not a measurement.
{"formula": "Sc3IrO7", "space_group": "C222_1", "property": "magnetic ground state among collinear orders", "method": {"name": "r²SCAN", "program": "dft", "known_error": "On insulators without a U in our tests, it told rightly whether a magnet has a net moment or is an antiferromagnet in 124 of 135, missed measured ordered moments by 0.4 μB on average, and gave an order to 9 of 22 that really have none. Its competing phases and elements may have used one too. Put on one zero, their energies agreed within 0.13 meV per atom in nine of ten, but about one magnetic run in fifty ended in another state."}, "notes": ["The moments are spins alone, and a site's is that within a sphere whose radius is about 0.4 of its atom's shortest bond. That holds only a third to three quarters of a 4d or 5d ion's spin.", "A label such as O4 counts that element's sites, in the structure's order.", "The values with spin–orbit coupling rest on a further run, with no atom moved and the spins started along c. All the others leave it out.", "The magnetic orders were compared without spin–orbit coupling, which is strong on Ir, and can change which is lowest."], "caution": "Some of these results are doubtful; see the notes after them.", "structure": {"cell": {"a": 7.155, "b": 9.945, "c": 6.954}, "sites": [["Sc", "4a", 0.034, 0, 0], ["Sc", "8c", 0.2325, 0.2648, 0.7546], ["Ir", "4a", 0.5014, 0, 0], ["O", "4b", 0, 0.1316, 0.25], ["O", "4b", 0, 0.5849, 0.25], ["O", "4b", 0, 0.8605, 0.25], ["O", "8c", 0.1943, 0.3695, 0.0352], ["O", "8c", 0.2104, 0.3756, 0.4725]], "relaxed_in": "r²SCAN", "starting_structure": "a calculated one from the Alexandria database"}, "values": {"magnetic_order": "antiferromagnetic", "kind_of_order_is_decided_in_this_method": true, "net_moment_μB_per_formula_unit": 0.0, "site_moments_μB": {"Ir": [0.82, -0.82], "O4": [0.15, -0.15], "O5": [0.08, -0.08]}, "with_spin_orbit": {"sizes_of_spin_moments_μB": {"Ir": 0.74, "O": {"from": 0.0, "to": 0.14}}}, "without_it_on_the_same_k_points": {"sizes_of_spin_moments_μB": {"Ir": 0.82, "O": {"from": 0.0, "to": 0.15}}}, "list_of_orders": [{"order": "spins opposed in all of the Ir–Ir pairs at 3.48 Å and none at 6.13 Å", "energy_meV_per_magnetic_atom": -24}, {"order": "the ground state's order (spins opposed in all of the Ir–Ir pairs at 3.48 Å and all at 6.13 Å)", "energy_meV_per_magnetic_atom": -23}, {"order": "spins opposed in all of the Ir–Ir pairs at 3.48 Å and half at 6.13 Å", "energy_meV_per_magnetic_atom": -23}, {"order": "spins opposed in half of the Ir–Ir pairs at 3.48 Å and half at 6.13 Å", "energy_meV_per_magnetic_atom": -16.7}, {"order": "parallel spins", "energy_meV_per_magnetic_atom": 0}]}, "ground_state": {"method": "r²SCAN", "program": "dft", "energy_above_hull_meV_per_atom": 62}, "notes_on_the_results": {"notes": ["By their coarse meshes of k-points, the list's energies can be several meV off.", "In a separate calculation of its elastic constants at 0 K, a strain lowered the structure's energy, so it came out mechanically unstable. These values are for it undistorted.", "Spins are opposed in all of the Ir–Ir pairs at 3.48 Å. The spins form alternating (011) layers, 2.8 Å apart.", "This is the lowest state found from ten collinear starts. The list's distances and energies, per Ir, are from rougher runs with fewer k-points, on the structure relaxed from parallel spins. With the two compared states relaxed and with the full k-points, this state lies 26 meV per Ir below parallel spins. The order that is lowest in the list has no final run to set against this one, so the pattern of the opposed spins is in doubt. The list leaves out further states, from −13.4 up. In the list, the state at 0 is a metal.", "The ground state's band edges weren't searched for again with spin–orbit coupling, so its gap with that may be too wide.", "Without a U, the gap in r²SCAN of a compound with moments on an open d shell can be several times too narrow.", "By the formula's charges, its Ir has four 5d electrons, and in an octahedron spin–orbit coupling usually leaves such an ion with no moment (J = 0). So the real crystal may well have no moments on Ir, and no order of them. In our tests K₂OsBr₆ and Ba₂YIrO₆ kept their moments even with the coupling, though both are really non-magnetic (Warzanowski et al., doi:10.1103/PhysRevB.108.125120, 2023; and Hammerath et al., arXiv:1707.06027, 2017)."]}}